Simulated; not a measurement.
{"formula": "In3AsS3", "space_group": "Cm", "property": "lattice thermal conductivity", "of": {"temperature_K": 300}, "method": {"name": "the phonons' Boltzmann equation with three-phonon, four-phonon and isotope scattering, and wave-like tunnelling between branches, on forces from r²SCAN+rVV10", "program": "The DFT code, phono3py 4.13 and FourPhonon 1.3, with our own scripts for the force constants", "known_error": "In our test of r²SCAN near 300 K on 44 crystals that are bonded in three dimensions, it lay typically 13% above single crystals' measured values and 50% above polycrystals', and one in ten was off by a factor of 2."}, "notes": ["The crystal is taken as perfectly ordered, and any mixing of its elements on one kind of site, as in a solid solution, would usually lower the conductivity, and greatly if their masses differ widely.", "The conductivity is a mean over directions, for the perfect lattice as it is at 0 K, whether or not that survives to this temperature.", "The force constants were fitted to the forces in 206 randomly displaced supercells, with Born charges found by perturbation theory with r²SCAN.", "The strongest bonds set the cubic forces' share, which says little of a loosely held atom.", "The carriers' medians are weighted by the heat that each mode carries, and that of the free path needn't be the product of the other two. These medians follow whichever modes still carry the heat, so more scattering can raise them.", "The carriers' speed along a direction is only its part that way, and the figures that name no direction are of the mean.", "Branches are counted from the lowest at each wavevector.", "The phonons' mesh has 1,530 wavevectors, and a listed mode's share of the heat is that of all its equivalent wavevectors together. The modes nearest Γ also stand for the longer waves that the mesh misses, so their shares, and those of the lowest frequencies, depend on the mesh. The four-phonon rates are sampled at random, so the lifetime and share of a mode that is scattered mostly that way can be far off.", "Tunnelling between branches is in the conductivity, and is left out of the shares of the heat and of the medians.", "The grains' walls are taken to scatter every phonon. The values by axis within one grain have the bulk crystal's tunnelling.", "An element's sites are numbered in the order in which the structure lists them.", "Wavevectors q are in the reciprocal axes of the conventional cell."], "caution": "The crystal's structure or ground state is in some doubt; see the notes after the results.", "values": {"conductivity_W_per_m_K": 2.5, "conductivity_by_axis_W_per_m_K": {"a": 2.2, "b": 3.7, "c": 1.7}, "principal_conductivities_W_per_m_K": [1.3, 2.4, 3.7], "isotopically_pure_conductivity_W_per_m_K": 2.5, "conductivity_in_100_nm_grains_W_per_m_K": 1.7, "conductivity_by_axis_within_one_100_nm_grain_W_per_m_K": {"a": 1.5, "b": 2.7, "c": 1.1}, "frequency_below_which_heat_is_carried_in_100_nm_grains_cm-1": {"50%": 42, "90%": 93}, "percent_of_heat_by_the_lowest_three_branches_in_100_nm_grains": 65, "lattice_thermal_diffusivity_mm2_per_s": 1.8, "isochoric_heat_capacity_MJ_per_m3_K": 1.4, "heat_carriers": {"median_free_path_nm": 29, "median_speed_km_per_s": 1.7, "median_lifetime_ps": 18, "percent_of_heat_capacity_that_carries_half_the_heat": 1.7}, "heat_carriers_along_the_best_direction": {"median_speed_km_per_s": 1.5, "median_lifetime_ps": 13, "percent_of_heat_capacity_that_carries_half_the_heat": 2.0}, "heat_carriers_along_the_worst_direction": {"median_speed_km_per_s": 1.1, "median_lifetime_ps": 24, "percent_of_heat_capacity_that_carries_half_the_heat": 0.4}, "frequency_below_which_heat_is_carried_cm-1": {"50%": 33, "90%": 83}, "percent_of_heat_by_frequency_cm-1": {"0 to 20": 25, "20 to 40": 35, "40 to 60": 18, "60 to 80": 10, "80 to 100": 6, "100 to 120": 2, "over 120": 3}, "percent_of_heat_by_branch": {"1": 31, "2": 31, "3": 13, "4": 5, "5": 3, "6": 2, "7 to 21": 15}, "modes_that_carry_the_most_heat": [{"branch": 3, "at": "q = (0, 0, 1/9)", "equivalent_wavevectors": 2, "frequency_cm-1": 18, "speed_km_per_s": 3.4, "lifetime_ps": 76, "percent_of_heat": 2.1}, {"branch": 1, "at": "q = (1/5, 1/17, 0)", "equivalent_wavevectors": 4, "frequency_cm-1": 11, "speed_km_per_s": 2.2, "lifetime_ps": 120, "percent_of_heat": 2.0}, {"branch": 2, "at": "q = (1/5, 0, −1/9)", "equivalent_wavevectors": 2, "frequency_cm-1": 14, "speed_km_per_s": 2.4, "lifetime_ps": 150, "percent_of_heat": 1.9}, {"branch": 2, "at": "q = (0, 1/17, 0)", "equivalent_wavevectors": 2, "frequency_cm-1": 11, "speed_km_per_s": 2.6, "lifetime_ps": 130, "percent_of_heat": 1.8}, {"branch": 3, "at": "q = (0, 1/17, 0)", "equivalent_wavevectors": 2, "frequency_cm-1": 20, "speed_km_per_s": 3.8, "lifetime_ps": 54, "percent_of_heat": 1.6}, {"branch": 2, "at": "q = (0, 1/17, 1/9)", "equivalent_wavevectors": 4, "frequency_cm-1": 16, "speed_km_per_s": 2.3, "lifetime_ps": 63, "percent_of_heat": 1.3}, {"branch": 2, "at": "q = (1/5, 1/17, −1/9)", "equivalent_wavevectors": 4, "frequency_cm-1": 19, "speed_km_per_s": 2.2, "lifetime_ps": 75, "percent_of_heat": 1.3}, {"branch": 2, "at": "q = (1/5, 1/17, 0)", "equivalent_wavevectors": 4, "frequency_cm-1": 16, "speed_km_per_s": 2.6, "lifetime_ps": 49, "percent_of_heat": 1.2}], "heat_capacity_weighted_anharmonic_linewidth_percent_of_frequency": 2.6, "that_linewidth_without_four_phonon_scattering_percent": 1.1, "cubic_forces_at_classical_thermal_displacements_percent_of_harmonic": 19, "four_phonon_percent_of_heat_carrying_phonons_scattering": 35, "tunnelling_percent_of_conductivity": 3}, "structure": {"cell": {"a": 13.635, "b": 4.058, "c": 7.06, "beta": 101.59}, "sites": [["In", "2a", 0, 0, 0], ["In", "2a", 0.2192, 0, 0.7627], ["In", "2a", 0.4801, 0, 0.4857], ["As", "2a", 0.4142, 0, 0.8036], ["S", "2a", 0.1797, 0, 0.0798], ["S", "2a", 0.6669, 0, 0.5459], ["S", "2a", 0.917, 0, 0.2902]], "relaxed_in": "r²SCAN+rVV10", "starting_structure": "a calculated one, made by putting other elements into a structure from the Materials Project or the Crystallography Open Database and relaxing it with the learned potential PET-OMat"}, "ground_state": {"method": "r²SCAN+rVV10", "program": "dft", "energy_above_hull_meV_per_atom": 73, "magnetic_order": "none"}, "notes_on_the_results": {"notes": ["The direction of the lowest principal value lies 24° from the normal to a and b.", "The conductivity would be 113% higher without four-phonon scattering, and 1% lower in the relaxation-time approximation. The rise without four-phonon scattering is more than those collisions' share suggests, partly since it rests on modes with little other scattering, which are sampled coarsely.", "Our own correction for the longest sound waves, which phono3py's mesh samples poorly, gives 9% of the conductivity.", "Tunnelling isn't calculated again for the mean values without four-phonon scattering, with one isotope of each element and in grains, but is held at 0.08 W/(m K).", "By the fitted force constants, the lowest optical mode at Γ is 29 cm⁻¹, moving the atoms mostly along b, with 44% of its kinetic energy on In (29% on In1 and 15% on In2), 43% on S (39% on S1) and 13% on As; and the lowest mode of the waves that double the cell, at q = (0, 0, 1/2), is 21 cm⁻¹, moving the atoms mostly along a, with 71% of its kinetic energy on In (26% on In2 and 24% on In3), 16% on As and 13% on S. Under 40 cm⁻¹ the fit can be off by tens of cm⁻¹, and can hide a weak instability.", "A separate calculation of its harmonic spectrum, by frozen waves, found no imaginary mode at its own wavevectors.", "The remaining notes are on the crystal's structure and ground state.", "At its size, the gap in r²SCAN+rVV10 is typically 20 to 40% too narrow, by our tests, and can be under half the real one."]}, "run_times": {"this_property": ["Drawing of randomly displaced supercells: 2 s on 4 vCPUs (AMD EPYC).", "r²SCAN+rVV10 single point, 124 runs: from 8 s (35 atoms, 6 k-points) to 24 s (35 atoms, 3×3×3 k-mesh) on 16 vCPUs (AMD EPYC), summing to 25 min.", "r²SCAN+rVV10 single point, 86 runs: from 10 s (21 atoms, 2×2×2 k-mesh) to 32 s (28 atoms, 2×2×2 k-mesh) on 4 vCPUs (AMD EPYC), summing to 29 min.", "r²SCAN DFPT permittivity and Born charges with their ground state (7 atoms, 128 k-points, further k-points of its own for the field's response): 1.7 min on 16 vCPUs (AMD EPYC).", "phono3py and FourPhonon, phonon Boltzmann transport with three-phonon scattering and randomly sampled four-phonon processes, after a fit of force constants to given forces (7 atoms, 1,530 three-phonon q-points): 6.1 min on 16 vCPUs (AMD EPYC).", "Together these used 11 vCPU-hours."]}}